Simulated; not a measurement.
{"formula": "CsNaRe2O8", "space_group": "P-3m1", "property": "Bader charges", "method": {"name": "r²SCAN, with Bader's analysis of the density", "program": "our DFT code", "known_error": "In our tests on over 100 crystals, our DFT code's and VASP's mean charges of an element differed by 0.01 e in the median, and by about 0.3 e at most, in perchlorates, where our DFT code's match a calculation with all the electrons."}, "notes": ["A Bader charge is not an oxidation state: in a salt it's usually smaller, and in an alloy it also counts how the atoms share the space.", "Our own script averages the atoms' charges, and gives any maximum of the density on a bond between two like atoms of a non-metal or metalloid to those atoms.", "The values leave out spin–orbit coupling.", "The remaining notes are on the crystal's structure and ground state.", "The gap in r²SCAN is typically 20 to 30% too narrow, by our tests."], "structure": {"cell": {"a": 6.044, "c": 8.046}, "sites": [["Cs", "1a", 0, 0, 0], ["Na", "1b", 0, 0, 0.5], ["Re", "2d", "1/3", "2/3", 0.2511], ["O", "2d", "1/3", "2/3", 0.0362], ["O", "6i", 0.1769, 0.8231, 0.3198]], "relaxed_in": "r²SCAN", "starting_structure": "a calculated one from the Alexandria database"}, "values": {"mean_charges_e": {"Cs": 0.92, "Na": 0.91, "Re": 2.92, "O": -0.96}, "mean_basin_volumes_Å3": {"Cs": 35.6, "Na": 8.3, "Re": 12.4, "O": 20.0}}, "ground_state": {"method": "r²SCAN", "program": "our DFT code", "energy_above_hull_meV_per_atom": 14, "magnetic_order": "none"}, "notes_on_the_results": {"notes": ["The basins leave out 10% of the cell, where the density is under 0.001 electrons per bohr³."]}, "run_times": {"this_property": ["Our DFT code, r²SCAN single point with Bader charges (12 atoms, 144 k-points): 17 s on 4 vCPUs (Intel Xeon)."]}}